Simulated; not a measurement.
{"formula": "Ba6CuAg", "space_group": "P-31c", "property": "relaxed structure and formation energy", "method": {"name": "r²SCAN", "program": "dft", "known_error": "On alloys and other crystals with few anions or none in our tests, it missed measured formation enthalpies by 0.05 eV per atom and volumes by 1.5% on average. Its competing phases and elements may have used any of our builds. Put on one zero, their energies agreed within 0.13 meV per atom in nine of ten, but about one magnetic run in fifty ended in another state."}, "notes": ["A learned potential took the relaxation's first steps, and DFT finished it. No distortion of lower symmetry was looked for, except any that an order of spins or orbitals brings, so the crystal may be unstable against one.", "In our tests the cohesive energies of 22 transition metals missed by 0.4 eV per atom on average, and a compound carries its elements' errors in proportion.", "The states at the Fermi level are averaged over about 0.1 eV."], "values": {"formation_energy_eV_per_atom": null, "cohesive_energy_eV_per_atom": 2.42, "band_gap_eV": 0.0, "states_at_fermi_level_per_eV_per_atom": 0.68, "unenhanced_sommerfeld_coefficient_mJ_per_K2_per_mol_of_atoms": 1.59, "density_g_per_cm3": 3.8, "volume_Å3_per_atom": 54.37, "magnetic_order": "ferrimagnetic", "kind_of_order_is_decided_in_this_method": true, "net_moment_μB_per_formula_unit": 0.61, "dimensions_of_bonding": 3, "is_polar": false, "nearest_neighbours_Å": {"Ba–Cu": 3.25, "Ba–Ag": 3.36}, "neighbours": {"Ba": "1 Cu at 3.25 Å and 1 Ag at 3.36 Å (Cu–Ba–Ag 132°)", "Cu": "6 Ba at 3.25 Å [octahedron]", "Ag": "6 Ba at 3.36 Å [octahedron]"}, "energy_above_hull_meV_per_atom": null}, "structure": {"cell": {"a": 8.106, "c": 15.286}, "sites": [["Ba", "12i", 0.0003, 0.329, 0.6216], ["Cu", "2b", 0, 0, 0], ["Ag", "2c", "1/3", "2/3", 0.25]], "relaxed_in": "r²SCAN", "before_relaxation": {"source": "a calculated one from the Alexandria database", "space_group": "P-31c", "cell": {"a": 8.022, "c": 15.424}, "sites": [["Ba", "12i", 0.0041, 0.3306, 0.6231], ["Cu", "2b", 0, 0, 0], ["Ag", "2c", "1/3", "2/3", 0.25]]}}, "notes_on_the_results": {"notes": ["The energy above the hull has no value, since the competing phases weren't searched for spins that no one atom holds, which could lower them too. Nor were the elements, so the formation energy, which such spins could change by much of its size, has no value either.", "The spin density's absolute value adds up to 3.38 μB per formula unit, and the moments within atomic spheres, without their signs, to 0.15. Before it's relaxed, this state lies 20 meV per atom below the one without spin. DFT often gives a metal weak moments that the real one lacks, so this one's may not be real."]}, "run_times": {"relaxation_and_ground_state": ["The learned potential PET-MAD, first guess at the structure, which DFT may not use (16 atoms): 12 s on 4 vCPUs (AMD EPYC).", "r²SCAN single point, 3 runs (16 atoms): from 11 s (48 k-points, light settings) to 40 s (48 k-points, spin-polarised, light settings) on 4 vCPUs, summing to 70 s.", "r²SCAN relaxation (16 atoms, 75 k-points, 4 steps): 38 s on 4 vCPUs (AMD EPYC 9R45).", "r²SCAN relaxation (16 atoms, 144 k-points, 2 steps): 3 s on one H100 GPU.", "r²SCAN single point, 15 runs: from 38 s (16 atoms, 32 k-points, light settings) to 27 min (16 atoms, 144 k-points, spin-polarised) on 4 vCPUs (Intel Xeon), summing to 2.3 h.", "r²SCAN relaxation, 2 runs (16 atoms, 75 k-points, spin-polarised): 8.3 min (5 steps) and 14 min (4 steps) on 4 vCPUs (Intel Xeon).", "r²SCAN relaxation (16 atoms, 144 k-points, spin-polarised, 3 steps): 4.8 min on 16 vCPUs (Intel Xeon).", "r²SCAN single point with band energies, 2 runs (16 atoms, 144 k-points, bands at 51 k-points, spin-polarised): 14 to 25 min each on 4 vCPUs (Intel Xeon).", "Together these used 15 vCPU-hours and 3 s of an H100."]}}